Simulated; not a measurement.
{"conductor": "Ir (fcc)", "grain_boundary": "asymmetric 21.8° boundary (1 -5 3)/(1 -17 5) (Σ21)", "series": ["Asymmetric high-angle grain boundaries in Ir (fcc)", "The asymmetric 21.8° boundary (1 -5 3)/(1 -17 5) (Σ21) in cubic conductors"], "method_of_the_energies": "Plane-wave PAW DFT in our DFT code, at 0 K, without vibrations or spin–orbit coupling. The periodic cell has 138 atoms, and two boundaries about 15 Å apart, which an inversion makes alike. r²SCAN relaxed its atoms (to 0.015 eV/Å, on a coarser mesh, and without the program's test for saddles) and its third vector. The energies are single points on a mesh of 30 k-points in the whole zone, in a single layer along the normal, with a Gaussian smearing of 0.15 eV extrapolated to none, and with the search for lower electronic states on. Those in PBEsol and RPBE are on r²SCAN's structures, scaled evenly to each method's own bulk volume. The plane waves fade out smoothly around 570 eV in r²SCAN, 450 eV in PBEsol and 450 eV in RPBE. The boundary's energy is the excess over the perfect crystal, on the same k-points in the plane, so that much of their error cancels.", "method_of_the_resistance": "Landauer transmission at zero bias between two semi-infinite perfect crystals, from plane-wave PAW DFT in our DFT code, in r²SCAN, PBEsol, LAK (the meta-GGA of Lebeda, Aschebrock and Kümmel) and PBEsol+SOC (with spin–orbit coupling), all on one structure. The junction's potential comes from a slab of 207 atoms, with about 15 Å or more of each crystal, k-points that span 38 Å or more, a Gaussian smearing of 0.1 eV and no search for lower electronic states. Each crystal's potential comes from a bulk run of its own. The plane waves fade out smoothly around 570 eV in r²SCAN, 330 eV in PBEsol, 570 eV in LAK and 330 eV in PBEsol+SOC. The conductance per area, G, is averaged over the electrons' energies at 300 K, with the atoms at rest, and is summed over 72 inequivalent k-points in r²SCAN, on a fixed mesh of 14×10. With G₁ and G₂ the perfect crystals' ballistic conductances, the specific resistance is 1/G − (1/G₁ + 1/G₂)/2, a formula that takes the arriving electrons' directions to be randomised. 1 fΩ m² is 10⁻¹⁵ Ω m². The junction is one boundary of the periodic cell, cut midway to the next on each side, and not relaxed again. The program's second, refined self-consistent run was left out.", "structure_found_by": "Learned potentials only proposed the structures. 2 independent searches, and one more from their best, made 3,785 trials on the learned NEP89 and PET-MAD-XS, many with annealing, that varied the grains' slide and the boundary's number of atoms. The learned PET-MAD ranked the best. r²SCAN relaxed 5 candidates, and this is the lowest that ended soundly, as the relaxation's mesh ranked them. No larger repeat was tried, and the search kept the boundary to a layer about 10 Å thick.", "tests": "These tests began from our usual meshes, which have a single layer of k-points along the normal. We tested one randomly drawn high-angle boundary in each of nine conductors, in r²SCAN. Grains about 1.7 times as thick changed the energy by at most 3%. Outside MoSi2, they changed the resistance by 4% in Cu and by under 2% in the rest. In six, 18 Å of each crystal in place of 11, and a finer sum over k-points, each changed the resistance by under 1%. MoSi2's changed by 7% with a longer slab and by 2% with a finer sum. Searches twice as long, from other seeds, changed the energy by at most 1.9% for eight boundaries in elemental metals and eight in compounds, but two of their resistances by 5 and 9%. For one boundary each in CoAl, RhAl, IrAl, NiSi and NiSi2, 22 Å of each crystal in place of 15 changed the resistance by at most 0.4%, though a crystal's potential had strayed by up to 0.5 eV. On 15 ordered grain boundaries in 11 conductors, 25 Å of each crystal in the slab changed the resistance by at most 0.5%. As a second code, SIESTA with TBtrans repeated 21 of our smaller general boundaries and faults in PBEsol, on the same structures and by the same formula. Of those, 9 had guests, and all were drawn at random. Our DFT code's whole resistance differed from SIESTA's by a median 0.9%, and by at most 19%.", "lab_check": "This method missed its lab check. As a share of what measured polycrystals show for each boundary crossed, which is itself uncertain by up to twofold, the median resistance of three to five clean general boundaries was about 110% in Al, 30% in Cu and 30% in Ni. Against less certain measurements it was about 110% in Ag, 50% in Au and 90% in Mo. In Zn the search gave too few boundaries to compare. Earlier studies by this method missed too, as real boundaries in bulk metals resisted more than the calculated ones. These energies haven't been compared with measurements.", "geometry": {"chosen": "At random, from the boundaries with unlike planes on the two sides that fit a small periodic cell, are turned by over 15° and lie over 10° from a symmetric one, leaving out those near Σ3 to Σ11. It stands for a general boundary, but isn't a draw from a real film's.", "lower grain": {"plane": "(1 -5 3)", "along_x": "[-1 -2 -3]"}, "upper grain": {"plane": "(1 -17 5)", "along_x": "[-2 -1 -3]"}, "disorientation_deg": 21.8, "that_smallest_equivalent_rotation's_axis_from_the_boundary's_normal_deg": 47, "sigma": 21, "largest_strain_of_either_grain_in_the_plane_percent": 0.0, "r²SCAN_lattice_constants_A": [3.845, 3.845, 3.845]}, "energy_J_m2": {"r²SCAN": 1.73, "PBEsol": 1.86, "RPBE": 1.57}, "resistance": {"r²SCAN": {"specific_resistance_fOhm_m2": 0.487, "conductance_per_fOhm_m2": 1.022, "perfect_crystal's_ballistic_conductance_per_fOhm_m2": {"lower grain": 2.03, "upper grain": 2.04}, "percent_of_channels_reflected": {"lower grain": 49.6, "upper grain": 49.9}, "percent_that_must_reflect_for_want_of_a_channel_at_the_same_wavevector_of_this_cell": {"lower grain": 3.0, "upper grain": 4.0}, "change_in_the_resistance_on_every_other_k_point_percent": -0.8}, "PBEsol": {"specific_resistance_fOhm_m2": 0.478, "conductance_per_fOhm_m2": 1.035, "perfect_crystal's_ballistic_conductance_per_fOhm_m2": {"lower grain": 2.04, "upper grain": 2.05}, "percent_of_channels_reflected": {"lower grain": 49.3, "upper grain": 49.6}, "percent_that_must_reflect_for_want_of_a_channel_at_the_same_wavevector_of_this_cell": {"lower grain": 3.0, "upper grain": 4.0}, "change_in_the_resistance_on_every_other_k_point_percent": -0.9}, "LAK": {"specific_resistance_fOhm_m2": 0.509, "conductance_per_fOhm_m2": 0.9916, "perfect_crystal's_ballistic_conductance_per_fOhm_m2": {"lower grain": 2.0, "upper grain": 2.0}, "percent_of_channels_reflected": {"lower grain": 50.4, "upper grain": 50.5}, "percent_that_must_reflect_for_want_of_a_channel_at_the_same_wavevector_of_this_cell": {"lower grain": 3.0, "upper grain": 3.0}, "change_in_the_resistance_on_every_other_k_point_percent": -0.9}, "PBEsol+SOC": {"specific_resistance_fOhm_m2": 0.517, "conductance_per_fOhm_m2": 0.9698, "perfect_crystal's_ballistic_conductance_per_fOhm_m2": {"lower grain": 1.94, "upper grain": 1.95}, "percent_of_channels_reflected": {"lower grain": 50.1, "upper grain": 50.2}, "percent_that_must_reflect_for_want_of_a_channel_at_the_same_wavevector_of_this_cell": {"lower grain": 3.0, "upper grain": 4.0}, "change_in_the_resistance_on_every_other_k_point_percent": -1.4}}, "its_range_across_methods_as_percent_of_their_mean": 7.9, "resistivity_that_one_such_boundary_across_a_line_every_10_nm_would_add_uOhm_cm": {"r²SCAN": 4.87, "PBEsol": 4.78, "LAK": 5.09, "PBEsol+SOC": 5.17}, "resistance_over_that_of_a_wall_that_scatters_every_electron_at_random": {"r²SCAN": 0.99, "PBEsol": 0.98, "LAK": 1.0, "PBEsol+SOC": 1.0}, "copper_by_the_same_methods": {"of": "the same boundary", "specific_resistance_fOhm_m2": {"r²SCAN": 0.137, "PBEsol": 0.137, "LAK": 0.141}, "this_one's_over_that": {"r²SCAN": 3.6, "PBEsol": 3.5, "LAK": 3.6}}, "another_form_of_this_boundary": {"about": "In r²SCAN, the highest form on which one of the searches ended, as the relaxation's mesh ranked them.", "energy_J_m2": 1.72, "specific_resistance_fOhm_m2": 0.498}, "the_boundary": {"about": "In r²SCAN, against the perfect crystal with as many atoms. An atom is disturbed if its dozen or so nearest neighbours lie, as a root mean square, over 0.27 Å from their places on either side.", "repeat's_area_A2": 65.6, "excess_volume_A3_per_A2": 0.31, "disturbed_atoms_per_nm2": 33.5, "thickness_of_their_layer_A": 6.1, "change_in_pairs_within_3.28_A_per_nm2": {"Ir–Ir": -19.8}, "shortest_distances_A": {"Ir–Ir": {"here": 2.41, "in_the_bulk": 2.72}}, "roomiest_hole's_distance_to_its_atoms_A": {"here": 2.25, "in_the_bulk": 1.92}}, "structure": {"repeat_in_the_plane_A": [[7.1933, 0.0, 0.0], [3.5966, 9.1192, 0.0]], "lower_crystal": {"fills_the_heights_below_A": 0.0, "vectors_A": [[3.5966, 3.0397, 0.0], [-3.5967, 3.0397, 0.0], [2.569, 0.6079, 0.6499]], "atoms_A": [["Ir", 7.707, 4.256, -0.325]]}, "atoms_between_A": [["Ir", 3.083, 4.866, 0.316], ["Ir", 6.681, 7.898, 0.336], ["Ir", 6.683, 1.841, 0.356], ["Ir", 2.061, 2.419, 0.919], ["Ir", 5.656, 5.476, 0.983], ["Ir", 9.253, 8.527, 1.001], ["Ir", 4.627, 9.095, 1.575], ["Ir", 4.634, 3.053, 1.605], ["Ir", 8.214, 6.093, 1.669], ["Ir", 3.609, 6.693, 2.253], ["Ir", 3.601, 0.609, 2.272], ["Ir", 7.188, 3.659, 2.3], ["Ir", 2.554, 4.228, 2.855], ["Ir", 6.159, 1.233, 2.945], ["Ir", 6.164, 7.299, 2.971], ["Ir", 1.527, 1.78, 3.495], ["Ir", 5.161, 4.878, 3.6], ["Ir", 8.739, 7.903, 3.608], ["Ir", 4.137, 2.452, 4.177], ["Ir", 4.073, 8.515, 4.259], ["Ir", 7.703, 5.488, 4.281], ["Ir", 3.084, 5.995, 4.757], ["Ir", 3.05, 0.033, 4.829], ["Ir", 6.7, 3.075, 4.939], ["Ir", 2.053, 3.554, 5.355], ["Ir", 5.634, 0.671, 5.553], ["Ir", 5.636, 6.766, 5.599], ["Ir", 1.029, 1.336, 6.1], ["Ir", 4.733, 4.31, 6.251], ["Ir", 10.083, 7.638, 6.633], ["Ir", 3.642, 1.865, 6.731], ["Ir", 2.315, 5.16, 7.138], ["Ir", 7.424, 8.254, 7.17], ["Ir", 6.925, 5.592, 7.566], ["Ir", 6.483, 2.893, 7.805], ["Ir", 4.893, 8.789, 7.901], ["Ir", 4.401, 6.201, 8.251], ["Ir", 5.865, 0.371, 8.419], ["Ir", 3.809, 3.557, 8.656], ["Ir", 8.923, 6.869, 8.926], ["Ir", 3.289, 0.943, 9.121], ["Ir", 8.43, 4.128, 9.264], ["Ir", 6.418, 7.406, 9.539], ["Ir", 0.729, 1.561, 9.69], ["Ir", 5.907, 4.747, 9.914], ["Ir", 3.818, 8.023, 10.184], ["Ir", 5.381, 2.174, 10.352], ["Ir", 3.294, 5.381, 10.599], ["Ir", 8.457, 8.675, 10.839], ["Ir", 2.79, 2.749, 11.022], ["Ir", 7.928, 5.979, 11.266], ["Ir", 2.277, 0.116, 11.473], ["Ir", 7.42, 3.358, 11.688], ["Ir", 5.36, 6.596, 11.888], ["Ir", 6.917, 0.737, 12.108], ["Ir", 4.858, 3.977, 12.318], ["Ir", 9.985, 7.214, 12.548], ["Ir", 4.342, 1.357, 12.756], ["Ir", 2.281, 4.576, 12.982], ["Ir", 7.428, 7.813, 13.183], ["Ir", 1.769, 1.945, 13.415], ["Ir", 6.899, 5.186, 13.645], ["Ir", 4.859, 8.42, 13.847], ["Ir", 6.393, 2.558, 14.07], ["Ir", 4.337, 5.791, 14.283], ["Ir", 9.485, 9.043, 14.477], ["Ir", 3.821, 3.165, 14.718], ["Ir", 8.963, 6.403, 14.931], ["Ir", 3.317, 0.527, 15.132]], "upper_crystal": {"fills_the_heights_above_A": 15.254, "vectors_A": [[-7.1933, 0.0, 0.0], [3.5967, -9.1192, 0.0], [-2.0552, 3.2424, 0.2166]], "atoms_A": [["Ir", 1.256, 3.77, 15.363]]}}, "run_times": ["r²SCAN relaxation of the bulk, in our DFT code (1 atoms): 6 s on 16 vCPUs (AMD EPYC).", "search for the boundary's low forms, on the learned potentials NEP89, PET-MAD-XS and PET-MAD, 3 runs: 1,841 to 1,852 s each on 32 vCPUs (AMD EPYC, Intel Xeon).", "r²SCAN relaxation of a form of the boundary, in our DFT code, 5 runs (133 to 141 atoms): 264 to 994 s each on 16 vCPUs (AMD EPYC, Intel Xeon, Intel Xeon 6975P-C).", "r²SCAN single points of the grains' perfect crystals, in our DFT code (1 atoms): 9 s on 16 vCPUs (Intel Xeon 6975P-C).", "r²SCAN single point of the bicrystal, in our DFT code, 2 runs (133 to 138 atoms): 74 to 83 s each on one H100.", "r²SCAN single points of the grains' perfect crystals, in our DFT code (1 atoms): 20 s on one H100.", "PBEsol relaxation of the bulk, in our DFT code (1 atoms): 6 s on 16 vCPUs (AMD EPYC).", "PBEsol single point of the bicrystal, in our DFT code (138 atoms): 40 s on one H100.", "PBEsol single points of the grains' perfect crystals, in our DFT code (1 atoms): 17 s on one H100.", "RPBE relaxation of the bulk, in our DFT code (1 atoms): 9 s on 16 vCPUs (AMD EPYC).", "RPBE single point of the bicrystal, in our DFT code (138 atoms): 40 s on one H100.", "RPBE single points of the grains' perfect crystals, in our DFT code (1 atoms): 16 s on one H100.", "r²SCAN transmission in our DFT code, 2 runs (206 to 207 atoms): 170 to 181 s each on one H100.", "PBEsol transmission in our DFT code (207 atoms): 126 s on one H100.", "LAK transmission in our DFT code (207 atoms): 192 s on one H100.", "PBEsol+SOC transmission in our DFT code (207 atoms): 705 s on one H100."]}